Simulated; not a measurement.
{"formula": "Sr2FeSbO6", "space_group": "I4/m", "property": "relaxed structure and formation energy", "method": {"name": "r²SCAN+U (U = 2.5 eV on Fe)", "program": "dft", "known_error": "On oxides and halides with a U in our tests, it missed measured formation enthalpies by 0.03 eV per atom and volumes by 1% on average. Its competing phases and elements may have used any of our builds. Put on one zero, their energies agreed within 0.13 meV per atom in nine of ten, but about one magnetic run in fifty ended in another state."}, "notes": ["The values with spin–orbit coupling rest on a further run, with no atom moved and the spins started along c. All the others leave it out.", "The hull is built from a list of measured and predicted phases of these elements, in the same method. Most of those were relaxed by a learned potential and then loosely by DFT, which in a few left the potential's cell as it was.", "The energies of the metals with a U, and of O₂, F₂ and Cl₂, each have a shift that is fitted to measured formation enthalpies.", "A label such as O1 counts that element's sites, in the structure's order.", "The formation energy is relative to fcc Sr (ferromagnetic in r²SCAN, unlike the real metal; the moments lower that metal by about 8 meV per Sr atom), Fe's fitted energy, rhombohedral Sb and O₂'s fitted energy.", "Its gap is called direct or indirect in the zone of the magnetic cell, which is twice as large as the crystal's primitive cell and folds its bands.", "In our tests on oxides, the gap in r²SCAN with a U missed measured ones by 0.5 eV on average, and was about as often too wide as too narrow.", "r²SCAN+U can choose the wrong magnetic order, or give one to a crystal that really has none."], "caution": "Some of these results are doubtful; see the notes after them.", "structure": {"cell": {"a": 5.582, "c": 8.003}, "sites": [["Sr", "4d", 0, 0.5, 0.25], ["Fe", "2a", 0, 0, 0], ["Sb", "2b", 0, 0, 0.5], ["O", "4e", 0, 0, 0.2524], ["O", "8h", 0.2152, 0.2891, 0]], "relaxed_in": "r²SCAN+U (U = 2.5 eV on Fe)", "before_relaxation": {"source": "a calculated one from the Open Quantum Materials Database", "space_group": "I4/m", "cell": {"a": 5.578, "c": 8.005}, "sites": [["Sr", "4d", 0, 0.5, 0.25], ["Fe", "2a", 0, 0, 0], ["Sb", "2b", 0, 0, 0.5], ["O", "4e", 0, 0, 0.2512], ["O", "8h", 0.2107, 0.2915, 0]]}}, "values": {"formation_energy_eV_per_atom": -2.463, "energy_above_hull_meV_per_atom": 0, "band_gap_eV": 2.49, "gap_is_direct": false, "least_direct_gap_eV": 2.59, "density_g_per_cm3": 5.98, "volume_Å3_per_atom": 12.47, "magnetic_order": "antiferromagnetic", "kind_of_order_is_decided_in_this_method": true, "net_moment_μB_per_formula_unit": 0.0, "formation_energy_with_spin_orbit_eV_per_atom": -2.459, "band_gap_with_spin_orbit_eV": 2.48, "dimensions_of_bonding": 3, "is_polar": false, "nearest_neighbours_Å": {"Sb–O": 1.98, "Fe–O": 2.01, "Sr–O": 2.61}, "neighbours": {"Sr": "12 O (4 at 2.61, 4 at 2.79 and 4 at 3.02 Å) [SrO₁₂ cuboctahedron]", "Fe": "6 O (4 at 2.01 and 2 at 2.02 Å) [FeO₆ octahedron]", "Sb": "6 O at 1.98 Å [SbO₆ octahedron]", "O1": "1 Sb at 1.98 Å, 1 Fe at 2.02 Å (Sb–O–Fe 180°) and 4 Sr at 2.79 Å", "O2": "1 Sb at 1.98 Å, 1 Fe at 2.01 Å (Sb–O–Fe 163°) and 4 Sr (2 at 2.61 and 2 at 3.02 Å)"}, "shortest_distances_of_other_pairs_Å": {"Sr–Fe": 3.43, "Sr–Sb": 3.43, "Sr–Sr": 3.95, "Fe–Sb": 3.95}, "lowest_mixture_of_other_formulas": [{"formula": "Sr2Sb2O7", "space_group": "Imma", "share_of_atoms": 0.55, "formation_energy_eV_per_atom": -2.429, "structure_is_from": "the Materials Project"}, {"formula": "Sr2Fe2O5", "space_group": "Ima2", "share_of_atoms": 0.45, "formation_energy_eV_per_atom": -2.415}], "energy_above_that_mixture_meV_per_atom": -41}, "notes_on_the_results": {"notes": ["A learned potential took the relaxation's first steps, and DFT finished it. Its relaxation looked for no distortion of lower symmetry, except any that an order of spins or orbitals brings. A separate calculation of its harmonic phonons, in the same method, gave an imaginary mode. That may mean that the crystal would distort at 0 K, but in a metal or a magnet it can also be only an error of that calculation. These values are for the structure as given.", "Through its 12 O, Sr shares faces with 6 Sr, 4 Fe and 4 Sb, and corners with 12 Sr. Through its 6 O, Fe shares faces with 8 Sr, and corners with 6 Sb. Through its 6 O, Sb shares faces with 8 Sr, and corners with 6 Fe.", "Another structure of this formula, one from Alexandria in space group P2_1/c, is level with the crystal, and has nearly the same volume.", "Occupations of the d shells' natural orbitals, out of 1 for each spin, with U = 2.5 eV on Fe: Fe, majority 1.00 × 3, 0.99, 0.98 and minority 0.24, 0.23, 0.11 × 3."]}, "run_times": {"relaxation_and_ground_state": ["The learned potential PET-OMat, first guess at the structure, which DFT may not use (10 atoms): 8 s on 4 vCPUs (AMD EPYC).", "r²SCAN+U single point, 7 runs (spin-polarised): from 5 s (10 atoms, 4×4×4 k-mesh) to 19 s (10 atoms, 300 k-points) on 4 vCPUs (AMD EPYC), summing to 65 s.", "r²SCAN+U single point, 2 runs (20 atoms, spin-polarised): 6 s (32 k-points, light settings) and 8 s (150 k-points) on 16 vCPUs.", "r²SCAN+U relaxation (10 atoms, 4×4×4 k-mesh, spin-polarised, 5 steps): 12 s on 4 vCPUs (AMD EPYC).", "r²SCAN+U relaxation (20 atoms, 36 k-points, spin-polarised, 5 steps): 6 s on 16 vCPUs (AMD EPYC).", "r²SCAN+U single point (10 atoms, 4×4×4 k-mesh, light settings): 3 s on 4 vCPUs (AMD EPYC).", "r²SCAN+U single point with band energies, 2 runs (20 atoms, 150 k-points, spin-polarised): 12 s (bands at 19 k-points) and 18 s (bands at 55 k-points) on 16 vCPUs (AMD EPYC).", "r²SCAN+U single point with band energies (20 atoms, 36 k-points, bands at 10 k-points, spin-polarised): 17 s on 4 vCPUs (AMD EPYC).", "r²SCAN+U+SOC single point with band energies (20 atoms, 36 k-points, bands at 10 k-points): 61 s on 16 vCPUs (AMD EPYC).", "Together these used 37 vCPU-minutes."]}}